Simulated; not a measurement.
{"series": "C on As in BAs", "what_changes": "the dopant's concentration, and with it the shape of its ordered array", "about": "These values are gathered from the members' own records, and the series may have further members that aren't given here. A pair of members is compared in the methods that have both. The methods disagree on it if two put it in opposite orders, each by more than any stated margin, and it's otherwise too close to tell if one is within that margin. Signs are counted likewise. A percentage is null where the mean size is within the margin. Agreement between methods doesn't show that they're right.", "quantities": [{"quantity": "free electrons for each dopant, with holes negative", "methods_and_checks": ["Plane-wave PAW calculations in VASP 6.6.1 (our patched build) of ordered supercells with the undoped lattice, on r²SCAN's structures (with rVV10 in a layered host), with no spin–orbit coupling. Our own script unfolds their bands onto the host's."], "members": [{"member": "1.56% of the As sites (5.7×10²⁰ cm⁻³)", "HSE06": -1.0, "r²SCAN": -1.0, "TASK": -1.0, "LAK": -1.0}, {"member": "3.12% of the As sites (1.1×10²¹ cm⁻³)", "HSE06": -1.0, "r²SCAN": -1.0, "TASK": -1.0, "LAK": -1.0}, {"member": "6.25% of the As sites (2.3×10²¹ cm⁻³)", "HSE06": -1.0, "r²SCAN": -1.0, "TASK": -1.0, "LAK": -1.0}], "agreement": {"margin": 0.15, "all methods": {"on_each_member's_sign": {"agree": 3, "disagree": 0}, "on_each_pair's_order": {"agree": 0, "disagree": 0, "too_close_to_tell": 3}}, "r²SCAN against HSE06": {"on_each_member's_sign": {"agree": 3, "disagree": 0}, "on_each_pair's_order": {"agree": 0, "disagree": 0, "too_close_to_tell": 3}, "mean_difference": 0.0, "mean_absolute_difference_as_percent_of_the_mean_size": 0.0, "mean_absolute_difference_in_changes_between_members_as_percent_of_their_mean_size": null}, "TASK against HSE06": {"on_each_member's_sign": {"agree": 3, "disagree": 0}, "on_each_pair's_order": {"agree": 0, "disagree": 0, "too_close_to_tell": 3}, "mean_difference": 0.0, "mean_absolute_difference_as_percent_of_the_mean_size": 0.0, "mean_absolute_difference_in_changes_between_members_as_percent_of_their_mean_size": null}, "LAK against HSE06": {"on_each_member's_sign": {"agree": 3, "disagree": 0}, "on_each_pair's_order": {"agree": 0, "disagree": 0, "too_close_to_tell": 3}, "mean_difference": 0.0, "mean_absolute_difference_as_percent_of_the_mean_size": 0.0, "mean_absolute_difference_in_changes_between_members_as_percent_of_their_mean_size": null}}}, {"quantity": "the change in the gap between the host's band edges, at the undoped lattice, in eV", "methods_and_checks": ["Plane-wave PAW calculations in VASP 6.6.1 (our patched build) of ordered supercells with the undoped lattice, on r²SCAN's structures (with rVV10 in a layered host), with no spin–orbit coupling. Our own script unfolds their bands onto the host's. None of these functionals has the carriers' dynamical screening, which narrows a real doped crystal's gap, and only the hybrid has part of their exchange. The gap's narrowing by carriers missed our check: for Si in β-Ga₂O₃ and Zn in GaAs, HSE06 gave only about 12% of that inferred from measurements, and the meta-GGAs about 5%. For 11 isovalent dopants in tetrahedral hosts and In₂O₃, HSE06's change of gap, with the lattice free, always had the measured sign, and a median error of 0.02 eV, or 18% (15 to 34% in the meta-GGAs). It missed our check on the differences between one host's dopants. The array's shape matters. For 147 dopants in two shapes of cell, scaled to one concentration, r²SCAN's change of gap differed by a median of 0.012 eV (28% of it), and for one in ten by over 0.04 eV, or more than its own size. The edges are the host's own, at Γ and at 0.80 of the way from Γ to X, and each is the mean of any states that the dopant splits, at one k-point of the cell. Its own states, a split-off one or another valley may lie further into the gap."], "members": [{"member": "1.56% of the As sites (5.7×10²⁰ cm⁻³)", "HSE06": -0.029, "r²SCAN": -0.007, "TASK": -0.005, "LAK": -0.011}, {"member": "3.12% of the As sites (1.1×10²¹ cm⁻³)", "HSE06": -0.039, "r²SCAN": -0.004, "TASK": -0.001, "LAK": -0.011}, {"member": "6.25% of the As sites (2.3×10²¹ cm⁻³)", "HSE06": -0.07, "r²SCAN": 0.004, "TASK": 0.012, "LAK": -0.006}], "agreement": {"margin": 0.01, "all methods": {"on_each_member's_sign": {"agree": 0, "disagree": 1, "too_close_to_tell": 2}, "on_each_pair's_order": {"agree": 0, "disagree": 2, "too_close_to_tell": 1}}, "r²SCAN against HSE06": {"on_each_member's_sign": {"agree": 0, "disagree": 0, "too_close_to_tell": 3}, "on_each_pair's_order": {"agree": 0, "disagree": 1, "too_close_to_tell": 2}, "mean_difference": 0.0437, "mean_absolute_difference_as_percent_of_the_mean_size": 94.9, "mean_absolute_difference_in_changes_between_members_as_percent_of_their_mean_size": 126.8}, "TASK against HSE06": {"on_each_member's_sign": {"agree": 0, "disagree": 1, "too_close_to_tell": 2}, "on_each_pair's_order": {"agree": 0, "disagree": 2, "too_close_to_tell": 1}, "mean_difference": 0.048, "mean_absolute_difference_as_percent_of_the_mean_size": 104.3, "mean_absolute_difference_in_changes_between_members_as_percent_of_their_mean_size": 141.5}, "LAK against HSE06": {"on_each_member's_sign": {"agree": 2, "disagree": 0, "too_close_to_tell": 1}, "on_each_pair's_order": {"agree": 0, "disagree": 0, "too_close_to_tell": 3}, "mean_difference": 0.0367, "mean_absolute_difference_as_percent_of_the_mean_size": 79.7, "mean_absolute_difference_in_changes_between_members_as_percent_of_their_mean_size": 112.2}}}, {"quantity": "the change in the gap once the lattice is free, in eV", "methods_and_checks": ["Plane-wave PAW calculations in VASP 6.6.1 (our patched build) of ordered supercells with the undoped lattice, on r²SCAN's structures (with rVV10 in a layered host), with no spin–orbit coupling. Our own script unfolds their bands onto the host's. None of these functionals has the carriers' dynamical screening, which narrows a real doped crystal's gap, and only the hybrid has part of their exchange. The gap's narrowing by carriers missed our check: for Si in β-Ga₂O₃ and Zn in GaAs, HSE06 gave only about 12% of that inferred from measurements, and the meta-GGAs about 5%. For 11 isovalent dopants in tetrahedral hosts and In₂O₃, HSE06's change of gap, with the lattice free, always had the measured sign, and a median error of 0.02 eV, or 18% (15 to 34% in the meta-GGAs). It missed our check on the differences between one host's dopants. The array's shape matters. For 147 dopants in two shapes of cell, scaled to one concentration, r²SCAN's change of gap differed by a median of 0.012 eV (28% of it), and for one in ten by over 0.04 eV, or more than its own size. The edges are the host's own, at Γ and at 0.80 of the way from Γ to X, and each is the mean of any states that the dopant splits, at one k-point of the cell. Its own states, a split-off one or another valley may lie further into the gap. To that is added the undoped host's change of gap, in r²SCAN, under the strain that would free the doped cell."], "members": [{"member": "1.56% of the As sites (5.7×10²⁰ cm⁻³)", "HSE06": -0.039, "r²SCAN": -0.017, "TASK": -0.015, "LAK": -0.021}, {"member": "3.12% of the As sites (1.1×10²¹ cm⁻³)", "HSE06": -0.059, "r²SCAN": -0.024, "TASK": -0.02, "LAK": -0.03}, {"member": "6.25% of the As sites (2.3×10²¹ cm⁻³)", "HSE06": -0.109, "r²SCAN": -0.035, "TASK": -0.027, "LAK": -0.045}], "agreement": {"margin": 0.01, "all methods": {"on_each_member's_sign": {"agree": 3, "disagree": 0}, "on_each_pair's_order": {"agree": 1, "disagree": 0, "too_close_to_tell": 2}}, "r²SCAN against HSE06": {"on_each_member's_sign": {"agree": 3, "disagree": 0}, "on_each_pair's_order": {"agree": 2, "disagree": 0, "too_close_to_tell": 1}, "mean_difference": 0.0437, "mean_absolute_difference_as_percent_of_the_mean_size": 63.3, "mean_absolute_difference_in_changes_between_members_as_percent_of_their_mean_size": 74.3}, "TASK against HSE06": {"on_each_member's_sign": {"agree": 3, "disagree": 0}, "on_each_pair's_order": {"agree": 1, "disagree": 0, "too_close_to_tell": 2}, "mean_difference": 0.0483, "mean_absolute_difference_as_percent_of_the_mean_size": 70.0, "mean_absolute_difference_in_changes_between_members_as_percent_of_their_mean_size": 82.9}, "LAK against HSE06": {"on_each_member's_sign": {"agree": 3, "disagree": 0}, "on_each_pair's_order": {"agree": 2, "disagree": 0, "too_close_to_tell": 1}, "mean_difference": 0.037, "mean_absolute_difference_as_percent_of_the_mean_size": 53.6, "mean_absolute_difference_in_changes_between_members_as_percent_of_their_mean_size": 65.7}}}, {"quantity": "the Fermi level's depth into the valence band, in eV", "methods_and_checks": ["Plane-wave PAW calculations in VASP 6.6.1 (our patched build) of ordered supercells with the undoped lattice, on r²SCAN's structures (with rVV10 in a layered host), with no spin–orbit coupling. Our own script unfolds their bands onto the host's. The rise of the absorption edge, or of the Fermi level over the valence edge, missed our check: for 10 donors in oxides and GaN, HSE06's was always above the measured one, by a median of 0.24 eV, or 82%, and the meta-GGAs' by 0.23 to 0.29 eV. It had the right order in 39 of the 41 pairs of one lab's samples that differ by over 0.05 eV. Between two shapes of cell, for 120 donors and acceptors in r²SCAN, the dopant's effect on the Fermi level differed by a median of 0.006 eV (2% of its depth), and for one in ten by over 0.04 eV (9%). Its effect on the mass differed by under 4% of the mass for nine in ten."], "members": [{"member": "1.56% of the As sites (5.7×10²⁰ cm⁻³)", "HSE06": 0.248, "r²SCAN": 0.247, "TASK": 0.279, "LAK": 0.244}, {"member": "3.12% of the As sites (1.1×10²¹ cm⁻³)", "HSE06": 0.377, "r²SCAN": 0.376, "TASK": 0.424, "LAK": 0.372}, {"member": "6.25% of the As sites (2.3×10²¹ cm⁻³)", "HSE06": 0.587, "r²SCAN": 0.569, "TASK": 0.637, "LAK": 0.566}], "agreement": {"margin": 0.03, "all methods": {"on_each_member's_sign": {"agree": 3, "disagree": 0}, "on_each_pair's_order": {"agree": 3, "disagree": 0}}, "r²SCAN against HSE06": {"on_each_member's_sign": {"agree": 3, "disagree": 0}, "on_each_pair's_order": {"agree": 3, "disagree": 0}, "mean_difference": -0.00667, "mean_absolute_difference_as_percent_of_the_mean_size": 1.7, "mean_absolute_difference_in_changes_between_members_as_percent_of_their_mean_size": 5.0}, "TASK against HSE06": {"on_each_member's_sign": {"agree": 3, "disagree": 0}, "on_each_pair's_order": {"agree": 3, "disagree": 0}, "mean_difference": 0.0427, "mean_absolute_difference_as_percent_of_the_mean_size": 10.6, "mean_absolute_difference_in_changes_between_members_as_percent_of_their_mean_size": 5.6}, "LAK against HSE06": {"on_each_member's_sign": {"agree": 3, "disagree": 0}, "on_each_pair's_order": {"agree": 3, "disagree": 0}, "mean_difference": -0.01, "mean_absolute_difference_as_percent_of_the_mean_size": 2.5, "mean_absolute_difference_in_changes_between_members_as_percent_of_their_mean_size": 5.0}}}, {"quantity": "the holes' optical mass, in free electron masses", "methods_and_checks": ["Plane-wave PAW calculations in VASP 6.6.1 (our patched build) of ordered supercells with the undoped lattice, on r²SCAN's structures (with rVV10 in a layered host), with no spin–orbit coupling. Our own script unfolds their bands onto the host's. The masses missed our check against measured plasma energies: for 10 pairs of host and dopant, HSE06's median error was 32%, and the meta-GGAs' 19 to 34%. In HSE06, Mo in In₂O₃ got no mass, and counts as a miss. P in Ge was within 1%, Sn in In₂O₃ about 10% too light, C in GaAs 45% too heavy, and Nb in SrTiO₃ 65% too light. Two labs' masses for Al in ZnO themselves differ by a factor of 1.8. Between two shapes of cell, for 120 donors and acceptors in r²SCAN, the dopant's effect on the Fermi level differed by a median of 0.006 eV (2% of its depth), and for one in ten by over 0.04 eV (9%). Its effect on the mass differed by under 4% of the mass for nine in ten."], "members": [{"member": "1.56% of the As sites (5.7×10²⁰ cm⁻³)", "HSE06": 0.33, "r²SCAN": 0.325, "TASK": 0.29, "LAK": 0.336}, {"member": "3.12% of the As sites (1.1×10²¹ cm⁻³)", "HSE06": 0.35, "r²SCAN": 0.348, "TASK": 0.312, "LAK": 0.358}, {"member": "6.25% of the As sites (2.3×10²¹ cm⁻³)", "HSE06": 0.378, "r²SCAN": 0.385, "TASK": 0.348, "LAK": 0.394}], "agreement": {"margin": 0.03, "all methods": {"on_each_member's_sign": {"agree": 3, "disagree": 0}, "on_each_pair's_order": {"agree": 1, "disagree": 0, "too_close_to_tell": 2}}, "r²SCAN against HSE06": {"on_each_member's_sign": {"agree": 3, "disagree": 0}, "on_each_pair's_order": {"agree": 1, "disagree": 0, "too_close_to_tell": 2}, "mean_difference": 0.0, "mean_absolute_difference_as_percent_of_the_mean_size": 1.3, "mean_absolute_difference_in_changes_between_members_as_percent_of_their_mean_size": 25.0}, "TASK against HSE06": {"on_each_member's_sign": {"agree": 3, "disagree": 0}, "on_each_pair's_order": {"agree": 1, "disagree": 0, "too_close_to_tell": 2}, "mean_difference": -0.036, "mean_absolute_difference_as_percent_of_the_mean_size": 10.2, "mean_absolute_difference_in_changes_between_members_as_percent_of_their_mean_size": 20.8}, "LAK against HSE06": {"on_each_member's_sign": {"agree": 3, "disagree": 0}, "on_each_pair's_order": {"agree": 1, "disagree": 0, "too_close_to_tell": 2}, "mean_difference": 0.01, "mean_absolute_difference_as_percent_of_the_mean_size": 2.8, "mean_absolute_difference_in_changes_between_members_as_percent_of_their_mean_size": 20.8}}}, {"quantity": "the holes' optical mass over that of the undoped host's rigid bands with as many, less one, in %", "methods_and_checks": ["Plane-wave PAW calculations in VASP 6.6.1 (our patched build) of ordered supercells with the undoped lattice, on r²SCAN's structures (with rVV10 in a layered host), with no spin–orbit coupling. Our own script unfolds their bands onto the host's. Between two shapes of cell, for 120 donors and acceptors in r²SCAN, the dopant's effect on the Fermi level differed by a median of 0.006 eV (2% of its depth), and for one in ten by over 0.04 eV (9%). Its effect on the mass differed by under 4% of the mass for nine in ten."], "members": [{"member": "1.56% of the As sites (5.7×10²⁰ cm⁻³)", "HSE06": 0.0, "r²SCAN": 1.0, "TASK": 1.0, "LAK": 1.0}, {"member": "3.12% of the As sites (1.1×10²¹ cm⁻³)", "HSE06": 1.0, "r²SCAN": 2.0, "TASK": 2.0, "LAK": 2.0}, {"member": "6.25% of the As sites (2.3×10²¹ cm⁻³)", "HSE06": 0.0, "r²SCAN": 3.0, "TASK": 3.0, "LAK": 2.0}], "agreement": {"margin": 8.0, "all methods": {"on_each_member's_sign": {"agree": 0, "disagree": 0, "too_close_to_tell": 3}, "on_each_pair's_order": {"agree": 0, "disagree": 0, "too_close_to_tell": 3}}, "r²SCAN against HSE06": {"on_each_member's_sign": {"agree": 0, "disagree": 0, "too_close_to_tell": 3}, "on_each_pair's_order": {"agree": 0, "disagree": 0, "too_close_to_tell": 3}, "mean_difference": 1.67, "mean_absolute_difference_as_percent_of_the_mean_size": null, "mean_absolute_difference_in_changes_between_members_as_percent_of_their_mean_size": null}, "TASK against HSE06": {"on_each_member's_sign": {"agree": 0, "disagree": 0, "too_close_to_tell": 3}, "on_each_pair's_order": {"agree": 0, "disagree": 0, "too_close_to_tell": 3}, "mean_difference": 1.67, "mean_absolute_difference_as_percent_of_the_mean_size": null, "mean_absolute_difference_in_changes_between_members_as_percent_of_their_mean_size": null}, "LAK against HSE06": {"on_each_member's_sign": {"agree": 0, "disagree": 0, "too_close_to_tell": 3}, "on_each_pair's_order": {"agree": 0, "disagree": 0, "too_close_to_tell": 3}, "mean_difference": 1.33, "mean_absolute_difference_as_percent_of_the_mean_size": null, "mean_absolute_difference_in_changes_between_members_as_percent_of_their_mean_size": null}}}, {"quantity": "the lattice's mean linear strain over the dopants' density, in Å³", "methods_and_checks": ["r²SCAN in VASP 6.6.1 (our patched build): the stress of an ordered supercell, relaxed at the undoped lattice, over the host's stiffness. Against measured lattices, for 17 dopants in Si, Ge, diamond, GaAs, GaSb and two oxides, the median error in the strain over the dopants' density was 0.25 Å³, or 9%, with every sign right, which passed our check. In those oxides, Nb's in SrTiO₃ was 1% too large, and Sn's in In₂O₃ 37% too small. It has no layered host."], "members": [{"member": "1.56% of the As sites (5.7×10²⁰ cm⁻³)", "r²SCAN": -5.54}, {"member": "3.12% of the As sites (1.1×10²¹ cm⁻³)", "r²SCAN": -5.53}, {"member": "6.25% of the As sites (2.3×10²¹ cm⁻³)", "r²SCAN": -5.46}]}]}